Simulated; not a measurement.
{"formula": "La2Mg3Cu2", "space_group": "C2/m", "property": "optical response and colour of a metal", "method": {"name": "r²SCAN", "program": "dft", "known_error": "In our tests on 21 metals, its reflectance near 633 nm missed the measured one by 4 percentage points in the median, but by 19 to 28 in copper, TiN and AuAl₂, and in an earlier test by 38 in VN."}, "notes": ["The spectrum is that of independent particles, without local fields or spin–orbit coupling. The free electrons' damping isn't calculated, but taken as 0.1 eV. The transitions between bands are smeared by 0.1 eV, and their lifetimes, which would smooth peaks and dips, are left out.", "A reflectance is a flat surface's at normal incidence, and the colour is that of its mirror reflection in daylight. They and ε are means over polarisations. The film is free-standing and has that mean ε, and the sunlight is AM1.5G. The sphere is far smaller than the wavelength, and a value for a range is a mean over photon energy.", "r²SCAN puts the filled d bands of Cu too high, so any transitions from them begin too low, in a true metal by some tenths of an eV. r²SCAN misplaces the f levels of La, so the transitions from or to them are unreliable.", "The lowest plasmon is taken as the first energy at which ε₁ rises through zero with an ε₂ under 2, or under 5 if that zero is sharp. The strongest peak of energy loss can lie far higher. Over 8 eV ε₁ often grazes zero, so the plasmon can be many eV wide, and another zero could have counted. Its energy hasn't been tested against measurement."], "structure": {"cell": {"a": 9.672, "b": 4.648, "c": 7.417, "beta": 92.72}, "sites": [["La", "4i", 0.3617, 0, 0.6497], ["Mg", "2a", 0, 0, 0], ["Mg", "4i", 0.3289, 0, 0.1367], ["Cu", "4i", 0.0626, 0, 0.6494]], "relaxed_in": "r²SCAN", "starting_structure": "a calculated one from the Alexandria database"}, "values": {"unscreened_plasma_energy_of_free_electrons_eV": 3.07, "least_unscreened_plasma_energy_over_polarisations_eV": 2.82, "polarisation_of_plasmon_and_onset": "in the direction in which the crystal conducts best", "lowest_plasmon_eV": 11.45, "interband_onset_eV": null, "reflectance_percent": {"450 nm": 60, "550 nm": 65, "633 nm": 64, "650 nm": 63}, "permittivity_at_633_nm": {"ε1": -9.1, "ε2": 21}, "interband_ε2": {"0.5 eV": 83, "0.75 eV": 61, "1 eV": 47, "1.25 eV": 31, "1.5 eV": 24, "2 eV": 20, "3 eV": 7.5, "5 eV": 5.3}, "plasmonic_quality_−ε1/ε2_at_633_nm": 0.44, "colour_CIELAB": {"L*": 84, "a*": -3, "b*": 4, "C*": 5}, "sunlight_absorbed_by_an_opaque_piece_percent": 35, "daylight_through_a_10_nm_film_percent": 25, "width_of_hyperbolic_range_eV": 0.0, "absorption_of_a_small_sphere_in_water_um2_per_um3": {"400 to 700 nm": 22, "700 to 1350 nm": 4.9}, "mean_interband_ε2_from_800_to_2500_nm": 46}, "ground_state": {"method": "r²SCAN", "program": "dft", "energy_above_hull_meV_per_atom": 29, "magnetic_order": "none"}, "notes_on_the_results": {"notes": ["The free electrons' plasma energy is 3.07 eV (3.2 along b, 3.1 at 25° from c and 2.8 at 23° from a). The plasmon is given for light polarised in the direction in which the crystal conducts best. With the transitions between bands, the lowest plasmon lies at 11.45 eV, where that polarisation's ε₁ rises through zero and ε₂, with the free electrons' part, is 0.36.", "For light polarised in the direction in which the crystal conducts best, the ε₂ of the transitions between bands is already over 1 at 0.3 eV, the lowest energy that is looked at, so no onset is given. A clear window, in which it stays under 1 just above the plasmon, is looked for only where the plasmon lies under 5 eV.", "At 633 nm, by axis, ε is −13 + 20i along b, −11 + 22i along a and −3.9 + 20i perpendicular to the ab plane. Depending on the polarisation, the reflectance runs from 58 to 68%, a contrast of 10 points.", "The absorption of a small sphere of it in water has no strong, clear peak between 0.5 and 5 eV, but rises to 103 μm² per μm³ by 5 eV. The sphere's plasmon needs ε₁ near −3.5 and a small ε₂.", "From 0.32 eV to 0.87 eV, ε₁ is negative for one polarisation and positive for another. But to count as hyperbolic it has to be larger in size than ε₂ in both, and no such range is 0.05 eV wide. Within that stretch it comes nearest at 0.41 eV, where ε is −29 + 102i perpendicular to the ab plane and 9.4 + 107i along a."]}, "run_times": {"this_property": ["r²SCAN single point with independent-particle optics (7 atoms, 360 k-points, 117 bands, k·p interpolation between the k-points): 2.3 min on 4 vCPUs (AMD EPYC)."]}}